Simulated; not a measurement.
{"formula": "Ba4Si2Te5Se3", "space_group": "P1", "property": "Seebeck coefficient against doping and temperature", "of": {"carriers": "electrons"}, "method": {"name": "Boltzmann equation at a constant relaxation time, on HSE06's bands with spin–orbit coupling, as our own script fitted them to its levels and r²SCAN's", "program": "The DFT code and BoltzTraP2 26.3.1", "known_error": "In our only tests with gaps over 1 eV in r²SCAN, on three oxides and TiCoSb, whose gaps reach 2.2 eV, it fell short of all 14 measured coefficients, typically by a third. Our checks add no k-points between the lines that a note describes, so a value can occasionally be off by several times what they show, above all where many bands cross near an edge, as in a supercell."}, "notes": ["Each mass is that of one parabolic band with as many electrons and the same conductivity or Seebeck coefficient.", "While one sign of carrier conducts, the coefficient depends on how the relaxation time changes with energy, and not on its length. The second set of values has scattering in proportion to the density of states, which in doped crystals missed measurements by more, nearly always falling short, and sometimes had the wrong sign.", "The highest power factor is sought among the dopings of 10¹⁷ to 10²¹ per cm³ that give the coefficient the carriers' own sign, and leave the Fermi level within 0.5 eV of the gap.", "Doping only moves the Fermi level in the static crystal's bands, which is crude at 10²¹ per cm³. Phonon drag and polarons are left out, and whether the crystal can be so doped or so heated isn't calculated.", "The remaining notes are on the crystal's structure and ground state.", "The gap in r²SCAN+rVV10 is typically 20 to 30% too narrow, by our tests.", "With spin–orbit coupling a gap in r²SCAN+rVV10 is usually too narrow, so it needn't be nearer the real one than the gap without."], "caution": "Some of these results are doubtful; see the notes after them.", "values": {"net_doping_per_cm3": [1e+18, 1e+19, 1e+20, 1e+21], "seebeck_coefficient_microvolt_per_K": {"300 K": [-530, -332, -147, -29], "600 K": [-610, -412, -219, -63], "900 K": [-658, -460, -264, -94]}, "seebeck_coefficient_with_scattering_by_density_of_states_microvolt_per_K": {"300 K": [-490, -294, -114, -8], "600 K": [-570, -373, -181, -27], "900 K": [-615, -417, -222, -49]}, "seebeck_coefficient_by_axis_microvolt_per_K": {"best conducting": {"300 K": [-536, -339, -154, -28], "600 K": [-617, -419, -225, -60], "900 K": [-661, -462, -266, -89]}, "second": {"300 K": [-518, -321, -133, -24], "600 K": [-591, -393, -199, -58], "900 K": [-639, -440, -246, -88]}, "third": {"300 K": [-525, -328, -154, -53], "600 K": [-653, -456, -270, -111], "900 K": [-723, -525, -331, -153]}}, "conductivity_over_relaxation_time_1e18_per_ohm_m_s": {"300 K": [0.041, 0.41, 3.8, 26], "600 K": [0.035, 0.35, 3.4, 24], "900 K": [0.031, 0.31, 3.0, 23]}, "conductivity_over_relaxation_time_by_axis_1e18_per_ohm_m_s": {"best conducting": {"300 K": [0.076, 0.76, 7.3, 54], "600 K": [0.069, 0.69, 6.7, 51], "900 K": [0.062, 0.61, 6.0, 47]}, "second": {"300 K": [0.043, 0.42, 3.8, 17], "600 K": [0.032, 0.32, 3.0, 17], "900 K": [0.026, 0.26, 2.4, 16]}, "third": {"300 K": [0.0041, 0.041, 0.36, 5.4], "600 K": [0.0041, 0.041, 0.41, 5.5], "900 K": [0.0046, 0.046, 0.47, 5.7]}}, "undoped_seebeck_coefficient_microvolt_per_K": {"900 K": -96}, "undoped_seebeck_coefficient_with_scattering_by_density_of_states_microvolt_per_K": {"900 K": 318}, "undoped_seebeck_coefficient_by_axis_microvolt_per_K": {"best conducting": {"900 K": 436}, "second": {"900 K": -890}, "third": {"900 K": 624}}, "undoped_conductivity_over_relaxation_time_1e18_per_ohm_m_s": {"900 K": 2.1e-05}, "undoped_conductivity_over_relaxation_time_by_axis_1e18_per_ohm_m_s": {"best conducting": {"900 K": 3e-05}, "second": {"900 K": 2.7e-05}, "third": {"900 K": 7e-06}}, "undoped_carriers_of_each_sign_per_cm3": {"900 K": 370000000000000.0}, "fermi_level_above_the_conduction_band_bottom_eV": {"300 K": [-0.1, -0.04, 0.04, 0.24], "600 K": [-0.25, -0.13, 0.0, 0.23], "900 K": [-0.42, -0.24, -0.06, 0.21]}, "conductivity_mass_in_electron_masses": {"300 K": [0.69, 0.69, 0.74, 1.1], "600 K": [0.8, 0.81, 0.84, 1.2], "900 K": [0.92, 0.92, 0.95, 1.2]}, "seebeck_mass_in_electron_masses": {"300 K": [1.3, 1.3, 1.3, 0.96], "600 K": [1.2, 1.2, 1.2, 1.1], "900 K": [1.2, 1.2, 1.2, 1.1]}, "highest_power_factor_over_relaxation_time_1e10_W_per_m_K2_s": {"300 K": 8.3, "600 K": 17, "900 K": 26}, "doping_at_that_power_factor_per_cm3": {"300 K": 9e+19, "600 K": 2e+20, "900 K": 3e+20}, "seebeck_coefficient_at_that_power_factor_microvolt_per_K": {"300 K": -156, "600 K": -165, "900 K": -169}, "gap_of_these_bands_eV": 2.02}, "structure": {"cell": {"a": 7.277, "b": 7.364, "c": 9.447, "alpha": 71.27, "beta": 89.91, "gamma": 89.97}, "sites": [["Ba", "1a", 0, 0, 0], ["Ba", "1a", 0.0003, 0.9572, 0.5092], ["Ba", "1a", 0.4804, 0.4639, 0.3772], ["Ba", "1a", 0.4864, 0.4251, 0.9035], ["Si", "1a", 0.487, 0.0049, 0.7416], ["Si", "1a", 0.9902, 0.4149, 0.1545], ["Te", "1a", 0.4928, 0.8086, 0.5677], ["Te", "1a", 0.494, 0.8429, 0.0202], ["Te", "1a", 0.754, 0.2279, 0.6791], ["Te", "1a", 0.9918, 0.6124, 0.3273], ["Te", "1a", 0.9946, 0.5866, 0.8785], ["Se", "1a", 0.2387, 0.216, 0.2095], ["Se", "1a", 0.2412, 0.2033, 0.6866], ["Se", "1a", 0.7433, 0.2169, 0.2097]], "relaxed_in": "r²SCAN+rVV10", "starting_structure": "a guess, made by putting other elements into another crystal's structure, and relaxing or resizing it with learned potentials"}, "ground_state": {"method": "r²SCAN+rVV10", "program": "dft", "energy_above_hull_meV_per_atom": 7, "magnetic_order": "none"}, "notes_on_the_results": {"notes": ["The bands are r²SCAN's, corrected by a fit to HSE06's own levels at 37 k-points. Near the edges the fit misses a point that is left out of it by about 2 meV, on average.", "The bands have a gap of 2.02 eV, against a gap of 1.66 eV in r²SCAN with spin–orbit coupling.", "Within 0.3 eV of their bottom, the conduction bands have minima at Γ (one valley) and at the zone-boundary point k = (0.5, 0.5, 0) (one valley, 0.25 eV higher). Here k is in the reciprocal axes of the conventional cell. Valleys with a barrier of under 15 meV between them count as one. Where two bands cross, the interpolation can make the crossing look like a valley.", "The sums count the calculated bands' states within 1.2 eV of the band edges, with BoltzTraP2's limit on the Fermi function's argument (fd._FD_XMAX) set to 60. For the second set, our script finds the mean squared velocity at each energy in bins of 0.005 meV, on up to eight randomly shifted k-meshes.", "BoltzTraP2 interpolated the bands from 1,780 k-points that symmetry leaves distinct, and misses further points near the edges by about 1 meV. The crystal's lattice planes lie up to 8.9 Å apart, so each k-point near a band edge was put on a line of 12 across the zone, at right angles to those planes. As a check, the sums were repeated with lines of half as many, and with a Fourier series that is smoother from one line to the next, each time with other random shifts. That changes the given tables of Seebeck coefficients and conductivities by 1% or less, with a coefficient's size taken as at least 86 μV/K and at most 500.", "The undoped values hang on the gap, and the coefficient above all on the assumption that electrons and holes have the same relaxation time. At 900 K the two sets disagree even in its sign, so the bands alone don't settle it. At 900 K they hold only for a perfect crystal, since a real one's defects can outnumber so few carriers. At 300 and 600 K so few carriers cross the gap that they aren't given.", "The values without an axis are for grains of all orientations side by side. In so low a symmetry the axes are the conductivity's principal ones, which are found anew at each doping and temperature. It can conduct under 5% as well along the third as it does at best, so the coefficient there is of little use."]}, "run_times": {"this_property": ["r²SCAN single point (14 atoms, 24 k-points): 20 s on 4 vCPUs (AMD EPYC).", "r²SCAN single point (14 atoms, 90 k-points): 22 s on 16 vCPUs (AMD EPYC).", "r²SCAN single point with band energies (14 atoms, 24 k-points, bands at 106 k-points): 42 s on 16 vCPUs (AMD EPYC).", "r²SCAN single point with band energies (14 atoms, 24 k-points, bands at 16 k-points): 32 s on 4 vCPUs (AMD EPYC).", "r²SCAN+SOC single point with band energies, 10 runs (14 atoms, 24 k-points): from 29 s (bands at 19 k-points) to 2.8 min (bands at 68 k-points) on 16 vCPUs, summing to 18 min.", "Gaussian-process model of a hybrid's correction to the bands, 3 runs: 5 to 6 s each on 4 vCPUs (AMD EPYC), summing to 17 s.", "HSE06+SOC single point with band energies, 4 runs (14 atoms, 12 k-points, light settings): from 3.4 min (bands at 6 k-points) to 4.5 min (bands at 9 k-points) on 32 vCPUs (Intel Xeon), summing to 16 min.", "r²SCAN+SOC single point with band energies, 16 runs (14 atoms, 24 k-points): from 1.8 min to 12 min (both of those: bands at 82 k-points) on 16 vCPUs (Intel Xeon), summing to 63 min.", "BoltzTraP2, band interpolation and Boltzmann transport, 3 runs (14 atoms, 20 bands): from 17 s to 26 s (both of those: 1,780 irreducible k-points) on 4 vCPUs (AMD EPYC), summing to 64 s.", "BoltzTraP2, band interpolation and search for valleys (14 atoms, 20 bands, 479 irreducible k-points): 6 s on 4 vCPUs (AMD EPYC).", "Together these used 30 vCPU-hours."]}}